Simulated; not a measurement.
{"formula": "C10H8Br4Cu2S8", "space_group": "P2_1/c", "property": "plasma frequency and Fermi velocity", "method": {"name": "r²SCAN+rVV10", "program": "The DFT code and BoltzTraP2 26.3.1", "known_error": "In our tests on 28 metals, its plasma frequencies missed the measured ones by 13% in the median and were mostly too high, most of all in the magnets Fe and FeSn, at 1.7 and 2.6 times the measured."}, "notes": ["BoltzTraP2 interpolated the bands from 3258 irreducible k-points. The sums over the Fermi surface are at 300 K, without spin–orbit coupling. The plasma frequency is Drude's, unscreened. All electrons are taken to have one mean free path λ, which isn't calculated. Correlations that make electrons heavier are left out.", "The remaining notes are on the crystal's structure and ground state.", "r²SCAN binds monovalent Cu in halides too weakly against divalent Cu and the metal, by 0.3 to 0.5 eV for each Cu atom in our tests against measurement. So it makes the real CuCl, CuBr and CuI unstable, and halides with less Cu too stable."], "values": {"plasma_frequency_eV": 0.54, "rms_fermi_velocity_1e5_m_per_s": 1.09, "resistivity_times_mean_free_path_1e-16_ohm_m2": 244, "lowest_plasma_frequency_eV": 0.33, "highest_plasma_frequency_eV": 0.78, "resistivity_times_mean_free_path_along_best_axis_1e-16_ohm_m2": 129, "resistivity_times_mean_free_path_along_worst_axis_1e-16_ohm_m2": 511}, "structure": {"cell": {"a": 9.364, "b": 10.685, "c": 12.824, "beta": 128.74}, "sites": [["Cu", "4e", 0.1449, 0.0713, 0.041], ["C", "4e", 0.0673, 0.523, 0.854], ["C", "4e", 0.0874, 0.6012, 0.7783], ["C", "4e", 0.267, 0.1742, 0.8564], ["C", "4e", 0.3053, 0.0441, 0.8344], ["C", "4e", 0.4077, 0.5154, 0.9602], ["H", "4e", 0.2398, 0.2405, 0.7811], ["H", "4e", 0.3259, 0.5222, 0.4075], ["H", "4e", 0.3841, 0.2067, 0.9557], ["H", "4e", 0.4261, 0.0447, 0.8392], ["S", "4e", 0.0804, 0.1829, 0.8638], ["S", "4e", 0.129, 0.5192, 0.1694], ["S", "4e", 0.267, 0.0442, 0.4905], ["S", "4e", 0.3047, 0.6139, 0.8253], ["Br", "4e", 0.1185, 0.6493, 0.4764], ["Br", "4e", 0.4364, 0.1573, 0.2125]], "relaxed_in": "r²SCAN+rVV10", "starting_structure": "a measured one from the Crystallography Open Database"}, "ground_state": {"method": "r²SCAN+rVV10", "program": "dft", "energy_above_hull_meV_per_atom": 157, "magnetic_order": "none"}, "notes_on_the_results": {"notes": ["The plasma frequency is 0.78 eV at 4° from the normal to the bc plane, 0.37 at 4° from c and 0.33 along b, with a root mean square of 0.54. On their own k-mesh, these sums have 0.14 states per eV and atom at the Fermi level.", "The resistivity times λ is 129 × 10⁻¹⁶ Ω m² at 4° from the normal to the bc plane, 388 along b and 511 at 4° from c, with a harmonic mean of 244.", "The remaining notes are on the crystal's structure and ground state.", "The ground state's Fermi level lies about 0.5 eV below a gap of about 1.3 eV, with 4 holes between them for every 64 atoms."]}, "run_times": {"this_property": ["r²SCAN+rVV10 single point with band energies, 16 runs (64 atoms, 54 k-points): from 23 s (bands at 32 k-points) to 3.7 min (bands at 591 k-points) on 16 vCPUs (AMD EPYC), summing to 38 min.", "BoltzTraP2, band interpolation and Boltzmann transport, 5 runs (64 atoms, 10 bands): from 2 s (161 irreducible k-points) to 6 s (1,183 irreducible k-points) on 4 vCPUs, summing to 17 s.", "BoltzTraP2, band interpolation and Boltzmann transport (64 atoms, 10 bands, 3,258 irreducible k-points): 24 s on 32 vCPUs (AMD EPYC).", "Together these used 10 vCPU-hours."]}}